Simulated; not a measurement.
{"material": "amorphous SiO₂/largely crystalline HfO₂ with an oxide layer of Ba, at 10.9×10¹⁴ cations/cm²", "family": "thinner and thicker dipole layers between amorphous silica and largely crystalline hafnia", "design": {"dopant": "Ba", "codopant": null, "share": 50, "cations": 12}, "added_cations_1e14_per_cm2": {"Ba": 10.88}, "method": "Learned potentials made this structure. NEP89 quenched the two films, and PET-MAD relaxed them, and then, with every mass set to 25 u, melted the middle of the stack at 5000 K, held it at 3200 K for 4.5 ps, cooled it to 1400 K in 9 ps and then to 100 K, and relaxed it. r²SCAN at 500 eV (PAW, Γ point, dipole correction) then relaxed it for up to 12 steps, towards 0.12 eV/Å. Atoms tagged 0 stayed where the potentials put them, and those tagged 2 moved as one body. The undoped stacks' and crystalline oxides' values were calculated beforehand in the DFT code, with the same PAW files. A threshold shift is the vacuum step of a blank, which is the same stack with a layer of HfO₂, less this stack's. The blank's layer has as many cations as this one. What HSE06 adds to the blank is taken from a blank with eight. No cell was tested for whether bonds still join the silica to the hafnia.", "check_against_measurements": "At this dose the method failed its check. With La, Al and Y, mean shifts from the blank were 0.37 V off, where predicting no shift gives 0.29, though the three came out in the measured order. From the stack with no layer, which wasn't the check's zero, they were 0.20 V off. The measured values were interpolated or scaled from other doses, and the other elements and quantities are unchecked at this one. No measured shift was compared for Ba.", "limits": "There is no silicon channel, gate metal or fixed charge, and the layer was put at the interface by hand. The potentials have no explicit long-range electrostatics. PET-MAD's energies favour large dipoles more than r²SCAN's do, so it probably exaggerates differences between layers. The slab's free faces can set its gap. The melt's height is fixed by an assumed volume for each oxide, which the added thickness mostly repeats.", "note": "This is one small glass. Its step scatters from glass to glass by 0.6 to 1.2 V, depending on the layer, so only the mean of many is a prediction. A state's shares are as the DFT code divides it among the atoms, and another division would give other shares.", "zero_of_the_shifts": "The blank only adds HfO₂ to HfO₂, which should shift nothing, yet its vacuum step lies 0.41 ± 0.05 V from that of the stack with no layer, for an unknown cause. So the zero of these shifts is unsure by about that much, and those from the blank were mostly more negative than the measured ones.", "threshold_shift_of_all_cells_V": {"mean": -1.905, "standard_error": 0.092, "cells": 128, "mean_from_the_stack_with_no_layer": -1.495}, "r2SCAN": {"vacuum_step_hafnia_less_silica_eV": 0.103, "slab_gap_eV": 2.966, "highest_filled_state_shares": {"O": 0.89, "Si": 0.0, "Hf": 0.01, "Ba": 0.1}, "lowest_empty_state_shares": {"O": 0.53, "Si": 0.05, "Hf": 0.01, "Ba": 0.42}, "threshold_shift_V": -2.085, "largest_force_left_eV_per_angstrom": 0.773, "dopants": {"Ba": {"effective_coordination_number": 4.58, "oxygen_bond_angstrom": 2.618, "share_of_its_oxygens_on_Si": 0.52, "share_of_its_oxygens_on_Hf": 0.45}}, "Si_O_Si_bridges": 42, "oxygens_on_one_Si": 12, "O_O_bonds": 0}, "structure_from_the_learned_potentials": {"cell_angstrom": [10.5, 10.5, 31.0], "elements": "O O O O Si O Si O O O O O Si O O Si Si Si O Si Si O O O Si O Si O O Si O O O Si O O O O O Si Si O O Si O O O O O Si Si O O O O O O Si Si O Si O O O Si Si O O Si O O Si O O Hf Hf O O O O O O O O O Hf Hf O Hf O Hf Hf Hf Hf O O Hf O Hf O O O O O O O O Hf Hf O Hf Hf Hf O O O Hf O O O O O O Hf O Hf O O O O O O Hf Hf O O O Hf O O O O Hf Hf Ba O Ba O O Ba O Ba O O Ba Ba O Ba Ba O O O Ba O Ba Ba Ba O", "tags": "101100001101111010111001000011101101111100010001011101000000111001010010112112121122211212111222212212111212222211222221211211111212212111122212111111111111111111111111", "positions_angstrom": [[4.091, 7.91, 10.388], [8.443, 6.073, 7.699], [3.69, 4.991, 13.407], [2.538, 7.104, 19.7], [9.724, 2.888, 8.18], [2.887, 0.908, 7.885], [4.263, 3.494, 6.852], [10.034, 6.24, 5.689], [0.083, 9.729, 12.724], [7.097, 1.211, 11.128], [4.219, 4.968, 6.186], [10.172, 6.524, 9.977], [3.597, 1.766, 9.094], [5.076, 5.531, 9.936], [0.534, 4.704, 11.722], [7.697, 0.242, 5.71], [9.829, 4.039, 12.691], [8.454, 5.959, 6.066], [5.109, 1.115, 9.246], [0.909, 6.08, 10.93], [5.207, 4.421, 13.534], [3.634, 6.554, 8.047], [2.22, 6.694, 5.883], [8.763, 3.168, 11.763], [1.938, 1.7, 6.798], [7.77, 4.581, 5.475], [6.352, 8.117, 5.969], [4.83, 7.526, 5.825], [7.794, 5.719, 10.202], [5.916, 0.338, 10.353], [6.157, 4.89, 12.204], [3.028, 2.708, 6.096], [8.915, 8.805, 8.855], [9.067, 5.671, 9.134], [8.655, 2.882, 6.993], [9.026, 2.023, 9.402], [4.788, 8.156, 13.036], [5.048, 2.803, 13.624], [0.09, 2.984, 13.617], [7.976, 2.481, 10.546], [7.491, 9.409, 8.353], [9.236, 10.458, 5.266], [0.541, 7.594, 7.784], [4.134, 8.832, 11.739], [6.641, 9.567, 5.237], [3.904, 3.24, 8.445], [10.012, 4.357, 8.815], [6.712, 9.61, 9.732], [6.643, 8.289, 7.552], [3.788, 6.482, 9.644], [6.408, 4.916, 10.586], [2.594, 9.299, 12.066], [7.672, 0.173, 7.344], [0.772, 9.136, 10.06], [0.144, 10.117, 7.551], [0.609, 8.67, 5.382], [5.844, 3.1, 6.681], [0.024, 8.908, 8.632], [0.727, 7.261, 6.183], [7.322, 1.73, 5.158], [1.008, 8.979, 11.687], [9.079, 5.155, 13.532], [2.378, 5.897, 10.257], [1.306, 0.767, 5.626], [0.179, 10.134, 5.921], [3.174, 7.128, 18.158], [0.671, 2.4, 7.599], [1.002, 7.315, 12.007], [3.73, 6.478, 6.45], [7.495, 7.1, 5.424], [2.831, 1.826, 10.457], [7.357, 3.101, 6.064], [7.603, 5.365, 21.955], [2.627, 3.637, 19.97], [7.47, 7.132, 25.414], [1.322, 3.624, 21.732], [8.55, 8.982, 18.361], [8.617, 1.882, 25.842], [5.092, 1.866, 22.1], [8.944, 3.633, 24.029], [7.594, 8.878, 21.863], [10.351, 8.855, 22.173], [3.367, 5.378, 25.84], [0.97, 3.629, 23.836], [0.93, 8.881, 25.795], [1.263, 0.097, 21.688], [9.144, 1.924, 20.456], [8.619, 8.88, 25.842], [6.522, 3.613, 21.716], [6.218, 3.634, 23.83], [3.957, 8.914, 20.48], [3.916, 1.884, 20.308], [1.109, 7.142, 21.662], [7.47, 3.632, 25.416], [3.373, 8.885, 25.838], [6.177, 8.883, 25.783], [4.809, 8.884, 24.309], [10.324, 5.459, 22.138], [10.061, 8.882, 24.32], [3.372, 1.882, 25.838], [9.176, 5.269, 18.272], [3.689, 3.632, 24.021], [7.898, 3.605, 20.169], [10.466, 0.04, 20.184], [5.244, 0.052, 20.177], [3.693, 7.133, 24.029], [2.71, 0.086, 20.098], [4.809, 1.884, 24.309], [7.472, 0.131, 25.415], [0.928, 1.884, 25.797], [10.06, 1.883, 24.321], [2.222, 3.631, 25.419], [6.53, 0.182, 21.756], [10.442, 3.677, 20.311], [8.942, 7.135, 24.024], [6.172, 5.383, 25.786], [2.222, 7.132, 25.42], [6.219, 7.131, 23.828], [0.971, 7.135, 23.835], [5.054, 5.34, 22.159], [3.692, 0.135, 24.022], [4.084, 1.709, 18.265], [4.974, 10.239, 11.523], [2.227, 0.132, 25.421], [2.389, 8.769, 21.792], [6.514, 7.099, 21.755], [7.641, 1.916, 22.025], [10.399, 1.851, 22.157], [4.025, 5.716, 18.167], [0.925, 5.386, 25.787], [5.08, 8.898, 22.188], [8.615, 5.385, 25.839], [4.806, 5.382, 24.311], [3.9, 5.298, 20.419], [6.176, 1.885, 25.782], [2.374, 5.451, 21.774], [10.333, 7.214, 20.1], [9.029, 5.356, 20.371], [7.805, 7.055, 20.129], [8.945, 0.132, 24.03], [0.971, 0.131, 23.84], [6.22, 0.131, 23.829], [9.017, 8.938, 20.352], [10.056, 5.385, 24.315], [2.51, 2.711, 12.622], [5.158, 3.664, 20.168], [2.298, 0.048, 17.649], [7.922, 0.263, 20.233], [2.398, 1.882, 21.8], [0.66, 3.539, 17.983], [9.354, 1.941, 18.402], [8.225, 4.236, 15.855], [6.78, 3.445, 10.004], [1.866, 1.971, 16.107], [10.073, 7.362, 17.319], [3.966, 3.444, 16.606], [4.07, 8.514, 18.237], [10.302, 0.889, 14.814], [7.223, 0.64, 17.871], [8.052, 6.994, 15.821], [2.216, 7.208, 16.851], [7.917, 1.549, 15.425], [6.579, 7.108, 17.923], [5.945, 4.993, 14.853], [2.755, 7.093, 14.207], [6.452, 0.834, 13.714], [7.482, 7.077, 13.528], [5.092, 7.103, 20.299]]}, "structure_after_r2SCAN": {"cell_angstrom": [10.5, 10.5, 31.0], "elements": "O O O O Si O Si O O O O O Si O O Si Si Si O Si Si O O O Si O Si O O Si O O O Si O O O O O Si Si O O Si O O O O O Si Si O O O O O O Si Si O Si O O O Si Si O O Si O O Si O O Hf Hf O O O O O O O O O Hf Hf O Hf O Hf Hf Hf Hf O O Hf O Hf O O O O O O O O Hf Hf O Hf Hf Hf O O O Hf O O O O O O Hf O Hf O O O O O O Hf Hf O O O Hf O O O O Hf Hf Ba O Ba O O Ba O Ba O O Ba Ba O Ba Ba O O O Ba O Ba Ba Ba O", "tags": "101100001101111010111001000011101101111100010001011101000000111001010010112112121122211212111222212212111212222211222221211211111212212111122212111111111111111111111111", "positions_angstrom": [[4.017, 7.957, 10.26], [8.443, 6.073, 7.699], [3.66, 4.816, 13.002], [2.902, 7.117, 18.923], [9.724, 2.888, 8.18], [2.887, 0.908, 7.885], [4.263, 3.494, 6.852], [10.034, 6.24, 5.689], [-0.095, 9.579, 12.568], [7.08, 1.27, 11.135], [4.219, 4.968, 6.186], [10.183, 6.499, 10.022], [3.607, 1.773, 9.106], [5.101, 5.568, 9.886], [0.582, 4.665, 11.792], [7.697, 0.242, 5.71], [9.776, 4.191, 12.745], [8.454, 5.959, 6.066], [5.151, 1.158, 9.128], [0.947, 6.008, 10.945], [5.195, 4.407, 13.322], [3.634, 6.554, 8.047], [2.22, 6.694, 5.883], [8.815, 3.258, 11.741], [1.938, 1.7, 6.798], [7.77, 4.581, 5.475], [6.352, 8.117, 5.969], [4.83, 7.526, 5.825], [7.789, 5.757, 10.145], [5.931, 0.441, 10.294], [6.232, 4.857, 12.073], [3.028, 2.708, 6.096], [8.913, 8.796, 8.869], [9.091, 5.675, 9.128], [8.655, 2.882, 6.993], [9.078, 2.004, 9.421], [4.909, 8.24, 12.751], [5.15, 2.804, 13.589], [-0.208, 3.213, 13.921], [8.024, 2.504, 10.566], [7.491, 9.409, 8.353], [9.236, 10.458, 5.266], [0.541, 7.594, 7.784], [4.092, 8.926, 11.562], [6.641, 9.567, 5.237], [3.904, 3.24, 8.445], [10.012, 4.357, 8.815], [6.738, 9.677, 9.733], [6.643, 8.289, 7.552], [3.775, 6.463, 9.628], [6.428, 4.881, 10.471], [2.579, 9.339, 12.049], [7.672, 0.173, 7.344], [0.826, 9.107, 10.017], [0.144, 10.117, 7.551], [0.609, 8.67, 5.382], [5.844, 3.1, 6.681], [0.024, 8.908, 8.632], [0.727, 7.261, 6.183], [7.322, 1.73, 5.158], [1.017, 8.928, 11.649], [9.011, 5.466, 13.352], [2.379, 5.851, 10.205], [1.306, 0.767, 5.626], [0.179, 10.134, 5.921], [3.327, 7.099, 17.339], [0.671, 2.4, 7.599], [1.093, 7.277, 11.974], [3.73, 6.478, 6.45], [7.495, 7.1, 5.424], [2.902, 1.797, 10.498], [7.357, 3.101, 6.064], [8.064, 5.186, 20.809], [3.082, 3.398, 18.866], [7.929, 6.94, 24.354], [1.689, 3.444, 20.606], [9.207, 8.83, 17.289], [9.077, 1.69, 24.782], [5.569, 1.711, 21.05], [9.403, 3.441, 22.969], [8.092, 8.678, 20.809], [10.812, 8.673, 21.087], [3.827, 5.186, 24.78], [1.429, 3.437, 22.777], [1.39, 8.689, 24.735], [1.707, -0.07, 20.669], [9.584, 1.762, 19.258], [9.078, 8.688, 24.783], [6.981, 3.428, 20.626], [6.678, 3.442, 22.77], [4.357, 8.729, 19.568], [4.361, 1.679, 19.349], [1.552, 6.96, 20.645], [7.929, 3.44, 24.356], [3.833, 8.694, 24.779], [6.636, 8.691, 24.724], [5.269, 8.692, 23.249], [10.771, 5.228, 21.063], [10.52, 8.69, 23.26], [3.832, 1.69, 24.778], [9.239, 5.232, 17.058], [4.148, 3.44, 22.962], [8.313, 3.398, 19.017], [11.013, -0.168, 19.049], [5.741, -0.182, 19.226], [4.153, 6.941, 22.969], [3.197, -0.087, 19.191], [5.268, 1.692, 23.249], [7.932, -0.061, 24.356], [1.388, 1.692, 24.737], [10.52, 1.691, 23.261], [2.682, 3.439, 24.359], [7.073, -0.022, 20.739], [10.856, 3.552, 19.08], [9.401, 6.943, 22.964], [6.632, 5.191, 24.726], [2.682, 6.94, 24.36], [6.679, 6.939, 22.768], [1.431, 6.943, 22.776], [5.519, 5.135, 21.107], [4.152, -0.057, 22.962], [4.65, 1.301, 17.324], [4.879, 10.335, 11.349], [2.687, -0.06, 24.361], [2.844, 8.631, 20.912], [6.962, 6.939, 20.685], [8.116, 1.75, 20.905], [10.814, 1.703, 21.002], [4.111, 5.665, 17.247], [1.384, 5.194, 24.728], [5.58, 8.662, 21.167], [9.074, 5.193, 24.779], [5.266, 5.19, 23.251], [4.318, 5.098, 19.437], [6.636, 1.693, 24.723], [2.805, 5.22, 20.727], [10.752, 6.929, 19.061], [9.42, 5.233, 19.226], [8.187, 6.937, 19.01], [9.405, -0.06, 22.97], [1.431, -0.061, 22.78], [6.68, -0.061, 22.77], [9.535, 8.696, 19.262], [10.516, 5.193, 23.255], [2.325, 2.488, 12.826], [5.593, 3.514, 19.06], [2.235, -0.16, 16.926], [8.434, 0.047, 19.176], [2.827, 1.737, 20.8], [0.847, 3.58, 16.636], [9.778, 1.703, 17.16], [7.944, 3.703, 15.324], [6.872, 3.446, 9.864], [2.136, 1.713, 15.242], [10.0, 7.247, 15.702], [4.168, 3.26, 16.151], [4.342, 8.392, 17.265], [9.962, 0.588, 14.712], [7.173, 0.022, 17.076], [7.667, 8.471, 14.723], [2.141, 7.265, 16.257], [7.681, 1.371, 14.953], [6.684, 6.869, 16.84], [5.778, 5.192, 14.631], [3.114, 6.95, 13.958], [5.883, 0.434, 13.788], [7.585, 7.523, 12.56], [5.492, 6.907, 19.247]]}, "run_times": ["melt and quench of 2 cells with the learned potential PET-MAD, 64 runs (168 atoms): 2,013 to 5,289 s each on 4 vCPUs (AMD EPYC, Intel Xeon).", "r²SCAN relaxation, 127 runs (168 atoms): 137 to 1,746 s each on 16 vCPUs (AMD EPYC, Intel Xeon).", "HSE06 single point, 4 runs (168 atoms): 495 to 1,125 s each on 16 vCPUs (AMD EPYC, Intel Xeon).", "r²SCAN relaxation (168 atoms): 643 s on 16 vCPUs (AMD EPYC)."]}